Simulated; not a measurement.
{"formula": "BaTiSeS2", "space_group": "P4/mmm", "property": "band gap", "method": {"name": "HSE06, without phonons or spin–orbit coupling, but for the values that name the coupling", "program": "dft", "known_error": "In our tests on 27 semiconductors to which it gave under 1 eV, HSE06 missed the measured gap by 0.2 eV on average."}, "notes": ["The change that spin–orbit coupling makes to the gap is from HSE06 made self-consistent with it."], "caution": "The crystal's structure or ground state is in some doubt; see the notes after the results.", "structure": {"cell": {"a": 4.803, "c": 5.106}, "sites": [["Ba", "1a", 0, 0, 0], ["Ti", "1d", 0.5, 0.5, 0.5], ["Se", "1c", 0.5, 0.5, 0], ["S", "2e", 0, 0.5, 0.5]], "relaxed_in": "r²SCAN", "starting_structure": "a calculated one from the Alexandria database"}, "values": {"band_gap_eV": 0.22, "gap_type": "indirect", "valence_top_at": "A", "conduction_bottom_at": "Γ", "least_direct_gap_eV": 0.45, "least_direct_gap_at": "Γ", "band_gap_with_spin_orbit_eV": 0.17, "least_direct_gap_with_spin_orbit_eV": 0.38}, "ground_state": {"method": "r²SCAN", "program": "dft", "energy_above_hull_meV_per_atom": 82, "band_gap_eV": 0.0, "magnetic_order": "none"}, "notes_on_the_results": {"notes": ["The remaining notes are on the crystal's structure and ground state.", "The ground state's bands, in r²SCAN, touch or overlap only slightly, and that functional can close a real gap."]}, "run_times": {"this_property": ["HSE06 single point, 2 runs (5 atoms, 128 k-points): 13 to 15 s each on 16 vCPUs (Intel Xeon).", "HSE06 single point with band energies (5 atoms, 128 k-points, bands at 3 k-points): 12 s on 16 vCPUs (Intel Xeon).", "r²SCAN+SOC single point with band energies (5 atoms, 250 k-points, with a search for the band edges over many further k-points): 14 s on 16 vCPUs (Intel Xeon).", "HSE06+SOC single point (5 atoms, 128 k-points): 89 s on 16 vCPUs (Intel Xeon).", "HSE06+SOC single point with band energies, 3 runs (5 atoms, 128 k-points, bands at 3 k-points): 82 s to 2.4 min each on 16 vCPUs (Intel Xeon), summing to 5.2 min.", "Together these used 2.0 vCPU-hours."]}}